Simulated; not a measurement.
{"formula": "K2CaCeO4", "space_group": "P2/m", "property": "orbital make-up of the electronic states", "method": {"name": "r²SCAN, with Löwdin's projections of the states", "program": "our DFT code", "known_error": "In our tests on 61 crystals, our DFT code and VASP agreed within 0.05 eV on a centre and 1 point on a share nine times in ten, but another choice of orbitals often changes a share by 10 to 60% of itself, and typically moves a centre by 0.1 eV, or by 0.3 for an early metal's d and 0.7 for a metal's p."}, "notes": ["Our DFT code projects the states on free atoms' orbitals, made orthogonal by Löwdin's method, and our own script averages over energy, so counts and shares are approximate.", "A shell's centre is the mean energy of the middle 80% of its filled states, over all its element's atoms, and its marks are the means around their 10% and 90% points. Its count includes its share of the bonds, so a formally empty shell has one too.", "What a shell has below the lowest energy that is counted, as in the 2s bands of N, O and F, is left out, so its count can be short.", "Energies are from the valence-band top, and states are counted down to −12 eV, or −17 for K 3p. A shell may have gaps between its marks, so its centre is a mean and needn't be a level. Weight in a distant band can pull a mark far out, and the centre too.", "The shares of the highest filled and the lowest empty state are means over any states that are degenerate with them. Those within 0.3 eV can differ, since a flatter band nearby can outweigh that state.", "The rest of the states lies in shells that aren't named, such as most elements' outer s, or in no orbital, as between the atoms. Most metals' empty p shells aren't projected on, so their neighbours' counts and shares take in part of that weight.", "The empty d shell of Ca is projected on for the shares, and not for the counts.", "The d shells of Ca and Ce are wide enough to take in part of the neighbours' states, so their weight in the filled states can be too high.", "These states are calculated without spin–orbit coupling, which would split Ce 4f.", "The remaining notes are on the crystal's structure and ground state.", "The gap in r²SCAN is typically 20 to 30% too narrow, by our tests."], "structure": {"cell": {"a": 6.021, "b": 3.567, "c": 6.478, "beta": 107.92}, "sites": [["K", "1a", 0, 0, 0], ["K", "1e", 0.5, 0.5, 0], ["Ca", "1f", 0, 0.5, 0.5], ["Ce", "1g", 0.5, 0, 0.5], ["O", "2m", 0.2505, 0, 0.6863], ["O", "2n", 0.2811, 0.5, 0.309]], "relaxed_in": "r²SCAN", "starting_structure": "a calculated one from the Alexandria database"}, "values": {"filled_shells": {"K 3p": {"electrons_per_atom": 6.0, "centre_eV": -12.43, "lower_mark_eV": -12.9, "upper_mark_eV": -12.0}, "Ce 5d": {"electrons_per_atom": 1.5, "centre_eV": -1.95, "lower_mark_eV": -2.5, "upper_mark_eV": -1.1}, "Ce 4f": {"electrons_per_atom": 0.9, "centre_eV": -0.77, "lower_mark_eV": -1.5, "upper_mark_eV": -0.2}, "O 2p": {"electrons_per_atom": 5.0, "centre_eV": -1.2, "lower_mark_eV": -2.2, "upper_mark_eV": -0.4}}, "shares_within_0.3_eV_of_the_valence_band_top_percent": {"O 2p": 79, "Ce 4f": 11, "Ca 3d": 2, "the rest": 8}, "shares_within_0.3_eV_of_the_conduction_band_bottom_percent": {"Ce 4f": 98, "O 2p": 1}, "shares_of_the_highest_filled_state_percent": {"O 2p": 79, "Ce 4f": 14, "the rest": 7}, "shares_of_the_lowest_empty_state_percent": {"Ce 4f": 98, "Ca 3d": 1, "the rest": 1}}, "ground_state": {"method": "r²SCAN", "program": "our DFT code", "energy_above_hull_meV_per_atom": 2, "magnetic_order": "none"}, "notes_on_the_results": {"notes": ["The highest energy at which K 3p holds most of the states is −11.96 eV, and the next band begins 9.05 eV above that."]}, "run_times": {"this_property": ["Our DFT code, r²SCAN single point with density of states, 2 runs (8 atoms, 140 k-points, 1,440-point k-mesh for the density of states): 20 to 21 s each on 16 vCPUs (Intel Xeon).", "Of these, the runs added for the analysis of the shells (methods run: r²SCAN) used 5.6 vCPU-minutes.", "Of these, the runs added for the analysis of the band edges (methods run: r²SCAN) used 5.3 vCPU-minutes.", "A calculation may also rest on runs that weren't added for it."]}}